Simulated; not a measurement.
{"formula": "Sc4TeS2", "space_group": "Cmcm", "property": "orbital make-up of the electronic states", "method": {"name": "r²SCAN, with Löwdin's projections of the states", "program": "our DFT code", "known_error": "In our tests on 61 crystals, our DFT code and VASP agreed within 0.05 eV on a centre and 1 point on a share nine times in ten, but another choice of orbitals often changes a share by 10 to 60% of itself, and typically moves a centre by 0.1 eV, or by 0.3 for an early metal's d and 0.7 for a metal's p."}, "notes": ["Our DFT code projects the states on free atoms' orbitals, made orthogonal by Löwdin's method, and our own script averages over energy, so counts and shares are approximate.", "A shell's centre is the mean energy of the middle 80% of its filled states, over all its element's atoms, and its marks are the means around their 10% and 90% points. Its count includes its share of the bonds, so a formally empty shell has one too.", "Energies are from the Fermi level, and states are counted down to −17 eV. A shell may have gaps between its marks, so its centre is a mean and needn't be a level. Weight in a distant band can pull a mark far out, and the centre too.", "Densities of states are of both spins, and are converged to about 5%, except beside narrow peaks and in dips. Those at the Fermi level are averaged over about 0.1 eV, so beside a steep edge they take in its tail.", "The rest of the states lies in shells that aren't named, such as most elements' outer s, or in no orbital, as between the atoms. Most metals' empty p shells aren't projected on, so their neighbours' counts and shares take in part of that weight.", "The d shell of Sc is wide enough to take in part of the neighbours' states, so its weight in the filled states and at the Fermi level can be too high.", "These states are calculated without spin–orbit coupling, which would split Te 5p."], "structure": {"cell": {"a": 3.746, "b": 12.22, "c": 12.466}, "sites": [["Sc", "4a", 0, 0, 0], ["Sc", "4c", 0, 0.4223, 0.25], ["Sc", "8f", 0, 0.2658, 0.6158], ["Te", "4c", 0, 0.1035, 0.25], ["S", "8f", 0, 0.3656, 0.0588]], "relaxed_in": "r²SCAN", "starting_structure": "a calculated one from the Alexandria database"}, "values": {"filled_shells": {"Sc 3d": {"electrons_per_atom": 2.1, "centre_eV": -2.48, "lower_mark_eV": -8.0, "upper_mark_eV": -0.2}, "Te 5s": {"electrons_per_atom": 1.7, "centre_eV": -13.01, "lower_mark_eV": -13.4, "upper_mark_eV": -12.1}, "Te 5p": {"electrons_per_atom": 4.6, "centre_eV": -4.71, "lower_mark_eV": -6.3, "upper_mark_eV": -3.5}, "S 3p": {"electrons_per_atom": 4.7, "centre_eV": -5.67, "lower_mark_eV": -6.7, "upper_mark_eV": -4.6}}, "states_at_the_fermi_level_per_eV_per_atom": 0.6, "mean_states_per_eV_per_atom_in_ranges_from_the_fermi_level": {"−1.5 to 0 eV": 0.57, "−0.3 to 0 eV": 0.56, "0 to 0.3 eV": 0.52, "0 to 1.5 eV": 0.82}, "shares_at_the_fermi_level_percent": {"Sc 3d": 84, "S 3p": 2, "Te 5p": 2, "the rest": 11}, "states_at_the_fermi_level_per_eV_per_atom_of_its_element": {"Sc 3d": 0.88, "Te 5s": 0.01, "Te 5p": 0.065, "S 3p": 0.05}}, "ground_state": {"method": "r²SCAN", "program": "our DFT code", "energy_above_hull_meV_per_atom": 26, "magnetic_order": "none"}, "notes_on_the_results": {"notes": ["Within 1.5 eV of the Fermi level the density of states, per eV and atom and averaged over about 0.1 eV, is highest (1.16) at the upper end of that range. Within 1.5 eV of the Fermi level it is lowest (0.11) at the lower end of that range."]}, "run_times": {"this_property": ["Our DFT code, r²SCAN single point with density of states (14 atoms, 300 k-points, 1,944-point k-mesh for the density of states): 50 s on 16 vCPUs (AMD EPYC)."]}}